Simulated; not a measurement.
{"formula": "Sr2Pd4In3Sb", "space_group": "P-4m2", "property": "plasma frequency and Fermi velocity", "method": {"name": "r²SCAN", "program": "The DFT code and BoltzTraP2 26.3.1", "known_error": "In our tests on 28 metals, its plasma frequencies missed the measured ones by 13% in the median and were mostly too high, most of all in the magnets Fe and FeSn, at 1.7 and 2.6 times the measured."}, "notes": ["BoltzTraP2 interpolated the bands from 228 irreducible k-points. The sums over the Fermi surface are at 300 K, without spin–orbit coupling. The plasma frequency is Drude's, unscreened. All electrons are taken to have one mean free path λ, which isn't calculated. Correlations that make electrons heavier are left out."], "values": {"plasma_frequency_eV": 4.21, "rms_fermi_velocity_1e5_m_per_s": 6.51, "resistivity_times_mean_free_path_1e-16_ohm_m2": 19.0, "lowest_plasma_frequency_eV": 2.62, "highest_plasma_frequency_eV": 4.82, "resistivity_times_mean_free_path_along_best_axis_1e-16_ohm_m2": 14.5, "resistivity_times_mean_free_path_along_worst_axis_1e-16_ohm_m2": 49.1}, "structure": {"cell": {"a": 4.746, "c": 10.444}, "sites": [["Sr", "2g", 0, 0.5, 0.2409], ["Pd", "1a", 0, 0, 0], ["Pd", "1b", 0.5, 0.5, 0], ["Pd", "2g", 0, 0.5, 0.6257], ["In", "1c", 0.5, 0.5, 0.5], ["In", "2g", 0, 0.5, 0.8813], ["Sb", "1d", 0, 0, 0.5]], "relaxed_in": "r²SCAN", "starting_structure": "a calculated one from the Alexandria database"}, "ground_state": {"method": "r²SCAN", "program": "dft", "energy_above_hull_meV_per_atom": 83, "magnetic_order": "none"}, "notes_on_the_results": {"notes": ["The plasma frequency is 4.82 eV in the ab plane and 2.62 along c, with a root mean square of 4.21. On their own k-mesh, these sums have 0.38 states per eV and atom at the Fermi level.", "The resistivity times λ is 14.5 × 10⁻¹⁶ Ω m² in the ab plane and 49.1 along c, with a harmonic mean of 19.0."]}, "run_times": {"this_property": ["r²SCAN single point with band energies (10 atoms, 196 k-points, bands at 40 k-points): 28 s on 4 vCPUs (AMD EPYC).", "r²SCAN single point with band energies, 4 runs (10 atoms, 196 k-points): from 13 s (bands at 105 k-points) to 41 s (bands at 320 k-points) on 16 vCPUs (AMD EPYC), summing to 1.9 min.", "BoltzTraP2, band interpolation and Boltzmann transport, 3 runs (10 atoms, 8 bands): from 6 s (40 irreducible k-points) to 10 s (228 irreducible k-points) on 4 vCPUs (AMD EPYC), summing to 22 s.", "Together these used 33 vCPU-minutes."]}}